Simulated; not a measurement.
{"formula": "PuZn2", "space_group": "Fd-3m", "property": "Bader charges", "method": {"name": "r²SCAN, with Bader's analysis of the density", "program": "our DFT code", "known_error": "In our tests on over 100 crystals, our DFT code's and VASP's mean charges of an element differed by 0.01 e in the median, and by about 0.3 e at most, in perchlorates, where our DFT code's match a calculation with all the electrons."}, "notes": ["A Bader charge is not an oxidation state: in a salt it's usually smaller, and in an alloy it also counts how the atoms share the space.", "Our own script averages the atoms' charges, and gives any maximum of the density on a bond between two like atoms of a non-metal or metalloid to those atoms.", "Electrons between the atoms, as in an electride, count as an atom's unless the density has a maximum there.", "The values leave out spin–orbit coupling.", "The remaining notes are on the crystal's structure and ground state.", "A real form can lie above another if it is made at high pressure or temperature. DFT can also misrank two forms, as r²SCAN puts rutile above anatase, and hcp Co above bcc.", "A partly filled 5f shell has several states in r²SCAN, and a calculation can end in one that is up to 0.1 eV per atom above the lowest, with another gap and another ranking of the magnetic orders. In our tests, r²SCAN's volumes for metals with moments on plutonium ran from 6% too small to 10% too large.", "The ground state's moments on plutonium are the spins alone, without the orbital moments that spin–orbit coupling brings. The real moments on plutonium, and their order, may be quite different, and in many such metals they vanish.", "DFT can miss strong correlation in the 5f bands of plutonium, so the real states at the Fermi level may be quite different.", "r²SCAN can give a metal moments that are too large, or that the real one lacks, and can choose the wrong order."], "caution": "The crystal's structure or ground state is in some doubt; see the notes after the results.", "structure": {"origin_choice": 2, "cell": {"a": 7.669}, "sites": [["Pu", "8a", 0.125, 0.125, 0.125], ["Zn", "16d", 0.5, 0.5, 0.5]], "relaxed_in": "r²SCAN", "starting_structure": "a measured one from the Crystallography Open Database"}, "values": {"mean_charges_e": {"Pu": 0.89, "Zn": -0.45}, "mean_basin_volumes_Å3": {"Pu": 22.4, "Zn": 17.0}}, "ground_state": {"method": "r²SCAN", "program": "our DFT code", "energy_above_hull_meV_per_atom": 41, "magnetic_order": "antiferromagnetic"}, "notes_on_the_results": {"notes": ["The remaining notes are on the crystal's structure and ground state.", "The crystal lies 41 meV per atom above another structure of this formula, one built by analogy with a form of SmZn₂, in space group P6/mmm.", "In its magnetic order, a distortion strains the crystal by up to 1.2% and shifts atoms by up to 0.04 Å, which is averaged out in the structure that is given.", "Spin–orbit coupling takes the ground state's density of states at the Fermi level from 0.71 to 0.93 per eV per atom. So large a change may come from a sharp peak, and is then unreliable."]}, "run_times": {"this_property": ["Our DFT code, r²SCAN single point with Bader charges (12 atoms, 500 k-points, spin-polarised): 32 s on 16 vCPUs (AMD EPYC)."]}}